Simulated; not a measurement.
{"formula": "Ta3NbRu", "space_group": "C2/m", "property": "relaxed structure and formation energy", "method": {"name": "r²SCAN", "program": "dft", "known_error": "On alloys and other crystals with few anions or none in our tests, it missed measured formation enthalpies by 0.05 eV per atom and volumes by 1.5% on average. Its competing phases and elements may have used any of our builds. Put on one zero, their energies agreed within 0.13 meV per atom in nine of ten, but about one magnetic run in fifty ended in another state."}, "notes": ["A learned potential took the relaxation's first steps, and DFT finished it. No distortion of lower symmetry was looked for, except any that an order of spins or orbitals brings, so the crystal may be unstable against one.", "The values with spin–orbit coupling rest on a further run, with no atom moved. All the others leave it out.", "The hull is built from a list of measured and predicted phases of these elements, in the same method. Most of those were relaxed by a learned potential and then loosely by DFT, which in a few left the potential's cell as it was.", "In our tests the cohesive energies of 22 transition metals missed by 0.4 eV per atom on average, and a compound carries its elements' errors in proportion.", "The states at the Fermi level are averaged over about 0.1 eV.", "A label such as Ta1 counts that element's sites, in the structure's order.", "The formation energy is relative to bcc Ta, bcc Nb and hcp Ru.", "Our list of phases has no other structure of this formula, so none was compared."], "structure": {"cell": {"a": 9.764, "b": 4.565, "c": 7.911, "beta": 104.91}, "sites": [["Ta", "4i", 0.0565, 0, 0.3449], ["Ta", "4i", 0.2488, 0, 0.7558], ["Ta", "4i", 0.4408, 0, 0.1417], ["Nb", "4i", 0.3542, 0, 0.4526], ["Ru", "4i", 0.1555, 0, 0.0533]], "relaxed_in": "r²SCAN", "before_relaxation": {"source": "a calculated one from the Alexandria database", "space_group": "C2/m", "cell": {"a": 9.807, "b": 4.589, "c": 7.963, "beta": 105.12}, "sites": [["Ta", "4i", 0.0559, 0, 0.3452], ["Ta", "4i", 0.2489, 0, 0.7557], ["Ta", "4i", 0.4414, 0, 0.1422], ["Nb", "4i", 0.3538, 0, 0.4527], ["Ru", "4i", 0.1553, 0, 0.0535]]}}, "values": {"formation_energy_eV_per_atom": -0.219, "energy_above_hull_meV_per_atom": 50, "cohesive_energy_eV_per_atom": 7.54, "band_gap_eV": 0.0, "states_at_fermi_level_per_eV_per_atom": 0.52, "unenhanced_sommerfeld_coefficient_mJ_per_K2_per_mol_of_atoms": 1.23, "density_g_per_cm3": 14.36, "volume_Å3_per_atom": 17.04, "magnetic_order": "none", "formation_energy_with_spin_orbit_eV_per_atom": -0.225, "band_gap_with_spin_orbit_eV": 0.0, "states_at_fermi_level_with_spin_orbit_per_eV_per_atom": 0.53, "dimensions_of_bonding": 3, "is_polar": false, "nearest_neighbours_Å": {"Ta–Ru": 2.69, "Nb–Nb": 2.75}, "neighbours": {"Ta1": "2 Ru at 2.72 and 3.29 Å, 5 Nb (2 at 2.80, 1 at 2.81 and 2 at 3.27 Å) and 7 Ta at 2.85 to 3.31 Å", "Ta2": "3 Ru (1 at 2.73 and 2 at 2.76 Å), 3 Nb at 2.84 Å and 8 Ta at 2.88 to 3.31 Å", "Ta3": "5 Ru (1 at 2.69, 2 at 2.78 and 2 at 3.29 Å), 7 Ta at 2.77 to 3.17 Å and 2 Nb at 2.80 and 3.32 Å", "Nb": "3 Nb (1 at 2.75 and 2 at 3.27 Å), 10 Ta (7 at 2.80 to 2.84 and 3 at 3.27 to 3.32 Å) and 1 Ru at 3.25 Å", "Ru": "10 Ta (7 at 2.69 to 2.78 and 3 at 3.29 Å), 3 Ru (1 at 2.93 and 2 at 3.18 Å) and 1 Nb at 3.25 Å"}, "lowest_mixture_of_other_formulas": [{"formula": "Ta4NbRu", "space_group": "Cmmm", "share_of_atoms": 0.6, "formation_energy_eV_per_atom": -0.239, "structure_is_by_analogy": true}, {"formula": "Ta2NbRu", "space_group": "P4/mmm", "share_of_atoms": 0.4, "formation_energy_eV_per_atom": -0.313, "structure_is_from": "OQMD"}], "energy_above_that_mixture_meV_per_atom": 50}, "notes_on_the_results": {"notes": ["No lower state came from starting with parallel spins."]}, "run_times": {"relaxation_and_ground_state": ["The learned potential PET-MAD, first guess at the structure, which DFT may not use (10 atoms): 14 s on 4 vCPUs (AMD EPYC).", "r²SCAN single point, 2 runs (10 atoms): 10 s (64 k-points, spin-polarised) and 12 s (200 k-points, light settings) on 4 vCPUs (AMD EPYC).", "r²SCAN single point, 3 runs (10 atoms): from 8 s (200 k-points, spin-polarised, light settings) to 12 s (576 k-points) on 16 vCPUs (AMD EPYC), summing to 31 s.", "r²SCAN relaxation, 2 runs (10 atoms): 14 s (240 k-points, 6 steps) and 19 s (576 k-points, 4 steps) on 16 vCPUs (AMD EPYC).", "r²SCAN single point with band energies (10 atoms, 288 k-points, bands at 369 k-points): 17 s on 16 vCPUs (AMD EPYC).", "r²SCAN single point with density of states (10 atoms, 120 k-points, 960-point k-mesh for the density of states): 14 s on 16 vCPUs (AMD EPYC).", "r²SCAN+SOC single point with density of states (10 atoms, 120 k-points, 960-point k-mesh for the density of states): 38 s on 16 vCPUs (AMD EPYC).", "Together these used 38 vCPU-minutes."]}}